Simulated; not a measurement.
{"formula": "Ag3Ga5", "space_group": "Imm2", "property": "electric field gradients and quadrupole couplings", "method": {"name": "r²SCAN", "program": "dft", "known_error": "In our tests on 74 crystals, 83 quadrupole couplings of various elements lay typically 10% from the measured ones, and within 25% four times in five, though small ones can be far off."}, "caution": "Some of these results are doubtful; see the notes after them.", "structure": {"cell": {"a": 2.876, "b": 4.49, "c": 22.066}, "sites": [["Ag", "2a", 0, 0, 0], ["Ag", "2a", 0, 0, 0.2955], ["Ag", "2b", 0, 0.5, 0.384], ["Ga", "2a", 0, 0, 0.5388], ["Ga", "2a", 0, 0, 0.7675], ["Ga", "2b", 0, 0.5, 0.1618], ["Ga", "2b", 0, 0.5, 0.6191], ["Ga", "2b", 0, 0.5, 0.9182]], "relaxed_in": "r²SCAN", "starting_structure": "a calculated one from the Alexandria database"}, "values": {"sites": null}, "ground_state": {"method": "r²SCAN", "program": "dft", "energy_above_hull_meV_per_atom": 98, "magnetic_order": "none"}, "notes_on_the_results": {"notes": ["The gradients are for atoms at rest. Vzz is the tensor's principal value of largest size, in 10²¹ V/m², and η its asymmetry. C_Q is the size of eQVzz/h, for ⁶⁹Ga, which has spin 3/2 and Q = +171 mb (Stone, IAEA, INDC(NDS)-0833, 2021). A site's number counts its element's sites in the structure's order. None is given as a value, since a gradient at Ga didn't settle.", "At Ga1, Vzz = −3.52 along b and η = 0.74, so ⁶⁹Ga has C_Q = 14.5 MHz and its NQR line at 7.91 MHz. A coarser mesh of k-points changes it by 6%.", "At Ga2, Vzz = −4.02 along b and η = 0.23, so ⁶⁹Ga has C_Q = 16.6 MHz and its NQR line at 8.38 MHz.", "The gradient at Ga3 didn't settle, since its Vzz of about +0.60 changes by 0.31 on a coarser mesh of k-points.", "At Ga4, Vzz = +2.94 along c and η = 0.47, so ⁶⁹Ga has C_Q = 12.1 MHz and its NQR line at 6.29 MHz. A coarser mesh of k-points changes it by 8%.", "At Ga5, Vzz = +5.21 along c and η = 0.75, so ⁶⁹Ga has C_Q = 21.5 MHz and its NQR line at 11.7 MHz.", "By Löwdin's projections, Ga1's p orbital along the axis of Vzz holds 0.81 electrons, and the two across it 0.63 each on average; Ga2's p orbital along the axis of Vzz holds 0.90 electrons, and the two across it 0.72 each on average; Ga5's p orbital along the axis of Vzz holds 0.69 electrons, and the two across it 0.84 each on average. These counts move charge from anions to cations, so they compare only between sites with like neighbours, and to about 0.03 electron. In our tests an imbalance of under 0.2 electron followed the gradient poorly.", "Vzz at other sites: Ag1 −1.59, Ag2 +5.40, Ag3 −2.04 (with η = 0.87, so of unsure sign).", "At another element's site that isn't called unsure, a coarser mesh of k-points may change the gradient by up to a quarter, or by 0.04 × 10²¹ V/m² where it is small."]}, "run_times": {"this_property": ["r²SCAN single point with electric field gradients, 2 runs (8 atoms): 37 s (1,728 k-points) and 59 s (3,240 k-points) on 16 vCPUs (Intel Xeon).", "r²SCAN single point (8 atoms, 720 k-points): 82 s on 4 vCPUs (Intel Xeon).", "Together these used 31 vCPU-minutes."]}}